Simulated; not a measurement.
{"formula": "BiGaCr2S6", "space_group": "P2_1/m", "property": "electronic permittivity and Born charges", "method": {"name": "HSE06 perturbation theory, with the ions held, on the structure from r²SCAN, in its magnetic order", "program": "dft", "known_error": "In our tests of HSE06 on 15 magnetic insulators, beside four in which it gave no value or didn't finish, the electronic permittivity was typically 6% from the measured one, and no crystal's mean error was much over 10%, except in two compounds of Eu, whose values were 20 and 51% too high."}, "notes": ["The indices and the reflectance, at normal incidence, hold well below the gap and above the vibrations, and the polarisability is by Clausius and Mossotti's relation. A single permittivity is a mean over directions, and the single index and the reflectance follow from the mean electronic permittivity. The principal indices are listed lowest first, and the birefringence is their spread.", "Tensors have x along a and y in the plane of a and b, and a Born tensor is that of the atom at its site's listed position, with a row for each direction of the field. An element's sites are numbered in the structure's order.", "The structure's stability wasn't tested in HSE06.", "The values leave out spin–orbit coupling.", "The remaining notes are on the crystal's structure and ground state.", "With spin–orbit coupling a gap in r²SCAN is usually too narrow, so it needn't be nearer the real one than the gap without.", "r²SCAN can choose the wrong magnetic order, or give one to a crystal that really has none."], "caution": "Some of these results are doubtful; see the notes after them.", "structure": {"cell": {"a": 10.769, "b": 3.654, "c": 11.616, "beta": 115.67}, "sites": [["Bi", "2e", 0.0894, 0.25, 0.3681], ["Ga", "2e", 0.6587, 0.25, 0.9042], ["Cr", "2e", 0.244, 0.25, 0.764], ["Cr", "2e", 0.4569, 0.25, 0.3583], ["S", "2e", 0.0412, 0.25, 0.8035], ["S", "2e", 0.249, 0.25, 0.1498], ["S", "2e", 0.4499, 0.25, 0.7216], ["S", "2e", 0.6396, 0.25, 0.5684], ["S", "2e", 0.649, 0.25, 0.0928], ["S", "2e", 0.8549, 0.25, 0.3911]], "relaxed_in": "r²SCAN", "starting_structure": "a calculated one from the Open Quantum Materials Database"}, "values": {"electronic_permittivity": 7.92, "refractive_index": 2.81, "principal_refractive_indices": [2.698, 2.762, 2.975], "birefringence": 0.278, "reflectance_below_the_gap": 0.226, "electronic_polarisability_Å3_per_formula_unit": 34.3, "electronic_permittivity_tensor": [[7.5, 0, 0.17], [0, 8.85, 0], [0.17, 0, 7.4]], "born_charges_e": [{"site": "Bi", "mean": 4.12, "tensor": [[4.61, 0, 0.54], [0, 4.97, 0], [0.15, 0, 2.78]]}, {"site": "Ga", "mean": 2.76, "tensor": [[1.52, 0, 0.2], [0, 2.76, 0], [-0.73, 0, 4.02]]}, {"site": "Cr1", "mean": 2.52, "tensor": [[2.55, 0, 0.32], [0, 3.22, 0], [0.84, 0, 1.8]]}, {"site": "Cr2", "mean": 2.28, "tensor": [[1.25, 0, -0.61], [0, 3.13, 0], [-0.08, 0, 2.45]]}, {"site": "S1", "mean": -1.8, "tensor": [[-1.65, 0, -0.43], [0, -2.72, 0], [-0.53, 0, -1.04]]}, {"site": "S2", "mean": -1.86, "tensor": [[-1.15, 0, 0.16], [0, -2.19, 0], [0.2, 0, -2.24]]}, {"site": "S3", "mean": -1.72, "tensor": [[-2.28, 0, 0.16], [0, -1.57, 0], [0.26, 0, -1.31]]}, {"site": "S4", "mean": -2.1, "tensor": [[-2.31, 0, -0.03], [0, -2.49, 0], [-0.17, 0, -1.51]]}, {"site": "S5", "mean": -1.84, "tensor": [[-0.6, 0, 0], [0, -2.13, 0], [0.15, 0, -2.78]]}, {"site": "S6", "mean": -2.36, "tensor": [[-1.92, 0, -0.32], [0, -2.98, 0], [-0.08, 0, -2.18]]}]}, "ground_state": {"method": "r²SCAN", "program": "dft", "energy_above_hull_meV_per_atom": 4, "magnetic_order": "antiferromagnetic"}, "notes_on_the_results": {"notes": ["Those differ slightly, which adds to the error of any difference between the runs, and can by itself fail a check.", "The field's first k-mesh was too coarse, so HSE06's response is from a finer one.", "Where the gap without exact exchange is narrow or closed, as it is here, HSE06's electronic permittivity can be far off. In our test on PbS, as HSE06 relaxed it, it was 24% too low.", "The remaining notes are on the crystal's structure and ground state.", "The ground state's band edges weren't searched for again with spin–orbit coupling, so its gap with that may be too wide.", "Without a U, the gap in r²SCAN of a compound with moments on an open d shell can be several times too narrow."]}, "run_times": {"this_property": ["HSE06 single point (40 atoms, 8 k-points, spin-polarised): 3.6 min on 16 vCPUs (Intel Xeon).", "HSE06 DFPT permittivity and Born charges with their ground state (40 atoms, 8 k-points, spin-polarised): 1.9 h on 32 vCPUs (Intel Xeon).", "PBEsol+U single point, 2 runs (40 atoms, spin-polarised): 14 s (54 k-points) and 18 s (21 k-points) on 16 vCPUs (AMD EPYC).", "PBEsol+U single point with band energies, 3 runs (40 atoms, 54 k-points, spin-polarised): from 23 s (bands at 15 k-points) to 53 s (bands at 47 k-points) on 16 vCPUs (AMD EPYC), summing to 2.0 min.", "HSE06 DFPT permittivity and Born charges with their ground state (40 atoms, 24 k-points, further k-points of its own for the field's response, spin-polarised): 2.1 h on 32 vCPUs (Intel Xeon).", "Together these used 130 vCPU-hours."]}}